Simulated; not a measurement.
{"formula": "La3Zn3SbSi2O14", "space_group": "P321", "property": "effective masses", "method": {"name": "r²SCAN without spin–orbit coupling or phonons, as the bare bands' conductivity masses, averaged over each edge's carriers at 300 K", "program": "The DFT code and BoltzTraP2 26.3.1", "known_error": "We have no test on bands as narrow as its holes', whose masses depend strongly on the functional, and whose real carriers often hop as small polarons, while in our tests the electrons' masses of 12 semiconductors were 8% off HSE06's."}, "notes": ["A carrier's mass is the harmonic mean over directions.", "The distance to the next band is the least at one k-point, among the states within 0.1 eV of the edge.", "The remaining notes are on the crystal's structure and ground state.", "The gap in r²SCAN is typically 20 to 30% too narrow, by our tests."], "values": {"electron_mass_mₑ": 0.58, "electron_masses_by_direction_mₑ": {"in the ab plane": 0.57, "along c": 0.6}, "electron_density_of_states_mass_mₑ": 0.56, "effective_density_of_conduction_states_at_300_K_per_cm3": 1.1e+19, "conduction_bottom_at": "Γ", "distance_to_the_next_conduction_band_eV": 0.89, "hole_mass_mₑ": 4.7, "hole_masses_by_direction_mₑ": {"in the ab plane": 8.0, "along c": 2.6}, "hole_density_of_states_mass_mₑ": 7.2, "effective_density_of_valence_states_at_300_K_per_cm3": 4.9e+20, "valence_top_at": "H", "distance_to_the_next_valence_band_eV": 0.0}, "structure": {"cell": {"a": 8.27, "c": 5.162}, "sites": [["La", "3e", 0.4244, 0, 0], ["Zn", "3f", 0.7575, 0, 0.5], ["Sb", "1a", 0, 0, 0], ["Si", "2d", "1/3", "2/3", 0.5578], ["O", "2d", "1/3", "2/3", 0.243], ["O", "6g", 0.0876, 0.2271, 0.2176], ["O", "6g", 0.1618, 0.682, 0.691]], "relaxed_in": "r²SCAN", "starting_structure": "a calculated one from the Open Quantum Materials Database"}, "ground_state": {"method": "r²SCAN", "program": "dft", "energy_above_hull_meV_per_atom": 2, "magnetic_order": "none"}, "run_times": {"this_property": ["r²SCAN single point with band energies, 5 runs (23 atoms, 36 k-points): from 14 s (bands at 31 k-points) to 70 s (bands at 186 k-points) on 16 vCPUs (AMD EPYC), summing to 3.9 min.", "BoltzTraP2, band interpolation and Boltzmann transport (23 atoms, 7 bands, 310 irreducible k-points): 5 s on 4 vCPUs (Intel Xeon).", "Together these used 62 vCPU-minutes."]}}